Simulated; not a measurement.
{"formula": "Cd2Ge2As3P", "space_group": "C2", "property": "quasiparticle band gap", "method": {"name": "G₀W₀ from r²SCAN, without phonons or spin–orbit coupling, but for the values that name the coupling", "program": "dft", "known_error": "In our tests on 44 semiconductors without heavy atoms, none an oxide, G₀W₀ from r²SCAN missed the measured band gap by 0.15 eV on average, and was more often too wide."}, "notes": ["For the gap with spin–orbit coupling, each band edge is moved as the coupling moves it in r²SCAN.", "The DFT code gives the quasiparticle levels, and our own scripts extrapolate them in plane waves and k-points and interpolate them onto a denser mesh of k-points."], "structure": {"cell": {"a": 12.538, "b": 5.921, "c": 5.879, "beta": 117.47}, "sites": [["Cd", "4c", 0.1205, 0, 0.8608], ["Ge", "4c", 0.1236, 0.5125, 0.3781], ["As", "2a", 0, 0.2878, 0], ["As", "4c", 0.2505, 0.2608, 0.7244], ["P", "2b", 0, 0.7225, 0.5]], "relaxed_in": "r²SCAN+rVV10", "starting_structure": "a calculated one from the Open Quantum Materials Database"}, "values": {"band_gap_eV": 0.77, "gap_type": "direct", "valence_top_at": "Γ", "conduction_bottom_at": "Γ", "least_direct_gap_eV": 0.77, "numerical_error_eV": 0.07, "quasiparticle_weight_at_valence_top": 0.74, "quasiparticle_weight_at_conduction_bottom": 0.76, "gap_between_the_same_states_in_r²SCAN_eV": 0.45, "gap_between_the_same_states_with_bare_exchange_eV": 5.3, "band_gap_with_spin_orbit_eV": 0.74, "least_direct_gap_with_spin_orbit_eV": 0.74}, "ground_state": {"method": "r²SCAN+rVV10", "program": "dft", "energy_above_hull_meV_per_atom": 2, "band_gap_eV": 0.44, "magnetic_order": "none"}, "notes_on_the_results": {"notes": ["G₀W₀ starts from r²SCAN without rVV10, whose gap on this structure is 0.45 eV.", "On 75 k-points, with the screening and the empty bands cut off at 100 eV, G₀W₀'s gap is an unconverged 0.82 eV. Extrapolating the mesh, from 32 and 75 points, changes that by +0.05 eV. Extrapolating the basis, by runs with harder PAW files and cutoffs of up to 260 eV on a coarser mesh, and by a remainder that is fitted to higher cutoffs in small cells, changes it by −0.10 eV. The numerical error is about ±0.07 eV, mostly from the basis."]}, "run_times": {"this_property": ["G₀W₀@r²SCAN quasiparticle energies with their ground state, 3 runs (8 atoms): from 39 s (4 k-points, 1,902 bands, 260 eV screening cutoff) to 3.3 min (75 k-points, 499 bands, 100 eV screening cutoff) on 16 vCPUs, summing to 4.6 min.", "G₀W₀@r²SCAN quasiparticle energies with their ground state, 3 runs (8 atoms, 4 k-points): from 8 s (499 bands, 100 eV screening cutoff) to 24 s (991 bands, 165 eV screening cutoff) on 4 vCPUs (AMD EPYC), summing to 47 s.", "r²SCAN+rVV10 single point with band energies (8 atoms, 135 k-points, bands at 25 k-points): 44 s on 4 vCPUs (AMD EPYC 7R43).", "r²SCAN single point, 2 runs (8 atoms): 12 s (48 k-points) and 16 s (200 k-points) on 4 vCPUs (Intel Xeon 6975P-C).", "r²SCAN single point with band energies, 3 runs (8 atoms, 135 k-points): from 11 s (bands at 5 k-points) to 31 s (bands at 172 k-points) on 4 vCPUs, summing to 63 s.", "r²SCAN+SOC single point with band energies (8 atoms, 75 k-points, with a search for the band edges over many further k-points): 29 s on 16 vCPUs (AMD EPYC).", "r²SCAN+rVV10 single point with band energies (8 atoms, 135 k-points, bands at 1 k-point): 14 s on 4 vCPUs (AMD EPYC).", "Together these used 94 vCPU-minutes."]}}